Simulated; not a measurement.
{"formula": "Ge8Te7Se", "space_group": "R3m", "property": "surface energy and band edges", "of": {"face": "(1 1 -2 0)", "termination": "half a plane of Ge2Te4, with Ge at 0.10 Å beneath it as cut"}, "method": {"name": "r²SCAN+rVV10 on a slab, with HSE06 for the band edges that are marked so", "program": "dft", "known_error": "In our tests on ten faces, ionisation energies were on average 0.4 eV off in HSE06 and 0.8 in r²SCAN, and up to 1.1 and 1.7 too low (MgO), and seven faces' affinities 0.3 and 0.4 eV off on average, and up to 0.9 and 1.2; the surface energy is untested."}, "notes": ["The cut leaves half of one plane on each side, and a face that ends in a whole plane can have very different values.", "The cut breaks 11.6 Ge–Te (2.82 to 3.22 Å) bonds per nm², besides 1.9 Ge–Se (3.30 Å) and 1.9 Ge–Te (3.33 Å) contacts, for the two new faces together.", "The slab is bare and stoichiometric. A learned potential (PET-OMat) chose its cut and starting positions, from which r²SCAN+rVV10 relaxed it, with its middle held. A reconstruction may have been missed.", "The values leave out spin–orbit coupling."], "caution": "The crystal's structure or ground state is in some doubt; see the notes after the results.", "values": {"surface_energy_J_per_m2": 0.45, "ionisation_energy_eV": 4.58, "electron_affinity_eV": 4.15, "ionisation_energy_hse06_eV": 4.65, "electron_affinity_hse06_eV": 4.02, "gap_at_face_eV": 0.43, "tensile_surface_stress_averaged_over_directions_N_per_m": 0.2, "outer_atoms_move_out_from_slab_middle_A": {"Ge": -0.29, "Te": 0.0}}, "structure": {"cell": {"a": 8.284, "c": 21.624}, "sites": [["Ge", "3a", 0, 0, 0], ["Ge", "3a", 0, 0, 0.4993], ["Ge", "9b", 0.1585, 0.8415, 0.8318], ["Ge", "9b", 0.1654, 0.8346, 0.334], ["Te", "3a", 0, 0, 0.2663], ["Te", "9b", 0.1665, 0.8335, 0.0991], ["Te", "9b", 0.1666, 0.8334, 0.5991], ["Se", "3a", 0, 0, 0.7716]], "relaxed_in": "r²SCAN+rVV10", "starting_structure": "an ordered model of a disordered alloy, made by putting other elements into a structure from the Materials Project or the Crystallography Open Database and relaxing it with the learned potential PET-OMat", "slab": {"atoms": 80, "thickness_A": 20.7, "surface_cell": {"a": 8.65, "b": 11.98, "gamma": 86.6}}}, "ground_state": {"method": "r²SCAN+rVV10", "program": "dft", "energy_above_hull_meV_per_atom": 37, "magnetic_order": "none"}, "notes_on_the_results": {"notes": ["Another cut of this face gives 0.49 J/m², as the mean of its two sides.", "The remaining notes are on the crystal's structure and ground state.", "In r²SCAN+rVV10, a gap as narrow as this crystal's is often half the real one, or less."]}, "run_times": {"this_property": ["The learned potential PET-OMat, first guess at the structure, which DFT may not use (16 atoms): 11 s on 4 vCPUs (Intel Xeon).", "The learned potential PET-OMat, screening and relaxations of candidate slabs, 6 runs (at most 128 atoms): from 51 s (1 face) to 4.7 min (12 faces) on 16 vCPUs, summing to 10 min.", "r²SCAN+rVV10 single point, 27 runs: from 20 s (48 atoms, 4 k-points, cell with vacuum) to 6.2 min (80 atoms, 35 k-points, cell with vacuum) on 16 vCPUs (AMD EPYC), summing to 39 min.", "r²SCAN+rVV10 single point, 7 runs (16 atoms): from 35 s (80 k-points) to 3.5 min (441 k-points) on 4 vCPUs, summing to 9.7 min.", "r²SCAN+rVV10 relaxation in a fixed cell, 3 runs (6 k-points, cell with vacuum): from 55 s (48 atoms, 5 steps) to 2.5 min (80 atoms, 6 steps) on 16 vCPUs (AMD EPYC), summing to 5.5 min.", "r²SCAN+rVV10 relaxation in a fixed cell (48 atoms, 6 k-points, cell with vacuum, 5 steps): 5 s on one H100 GPU.", "r²SCAN+rVV10 single point with band energies, 2 runs (80 atoms, 12 k-points, bands at 17 k-points, cell with vacuum): 4.4 to 4.5 min each on 16 vCPUs (AMD EPYC).", "r²SCAN+rVV10 single point with band energies, 2 runs (16 atoms, bands at 1 k-point): 18 s (50 k-points) and 22 s (4×4×4 k-mesh) on 4 vCPUs (AMD EPYC).", "HSE06 single point with band energies (16 atoms, 50 k-points, bands at 3 k-points): 1.8 min on 16 vCPUs (AMD EPYC).", "HSE06 single point, 2 runs (48 atoms, 4 k-points, cell with vacuum): 31 to 33 min each on 32 vCPUs (AMD EPYC).", "Together these used 52 vCPU-hours and 5 s of an H100.", "These runs were for 12 cuts of its faces together."]}}